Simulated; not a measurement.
{"series": "Scattering at the faces of Al3V (D022), flat and bare", "what_changes": "the face", "about": "These values are gathered from the members' own records, and the series may have further members that aren't given here. A pair of members is compared in the methods that have both. The methods disagree on it if two put it in opposite orders, each by more than any stated margin, and it's otherwise too close to tell if one is within that margin. Signs are counted likewise. A percentage is null where the mean size is within the margin. Agreement between methods doesn't show that they're right.", "quantities": [{"quantity": "drift_lost", "methods_and_checks": ["Plane-wave PAW DFT in the DFT code gave the probabilities with which the face reflects each Bloch state at the Fermi level of a half-infinite crystal into each other one. Boltzmann's equation then gave what that costs a current along the face, with the crystal's own band velocities and one mean free path for all states. Nothing is fitted. Each face is flat, and was relaxed in r²SCAN in its smallest repeat. All methods share those structures. Faces and their endings were chosen by their geometry, and not by their energies. drift_lost is 0 for a face that keeps every electron's velocity along it, and 1 for a diffuse one, and it passes 1 where electrons are turned back. One minus it is the specularity that gives a thick film the same resistivity under Fuchs' boundary condition on this crystal's own Fermi surface. That isn't the one that the free-electron formula would fit, nor the share that keeps its wavevector. The added resistivity times the thickness is for one such face on a film that is much thicker than the mean free path, and doesn't depend on that path. Both are means over the current's directions in the face, unless one is named. A point defect's cross-section is the rise in drift_lost over the flat bare face's, times the area for each defect. The atoms are frozen. Left out are roughness on scales beyond the cell, any conduction by surface states or by a covering layer itself, collisions while an electron lingers at the face, and a thin film's own quantised bands. This method missed its lab check. The main method differed from 14 measured rises in resistivity of thin single-crystal films, of 6 elemental metals, by a factor of 1.8 on average (all too low), with a guessed roughness or cover and the other face diffuse. In the one magnet it was over fourfold too low. It differed from 12 measured effects of covering or roughening a face by a factor of 2.0 on average, and on differences between one metal's covers did hardly better than predicting none. Nearly all of those measurements are from one laboratory. No compound has a firm check. Earlier calculations of scattering at faces missed too. For adsorbates in eight small cells, a cutoff of 570 eV, a thicker slab and a denser self-consistent mesh each moved drift_lost by at most 1.5%, four times the summed k-points by at most 3% (but one bare face's by 7%), and a deeper and finer relaxation by at most 6%. Cells 1.5 times as wide moved it by at most 3% for four rough faces and by +13% for an oxidised one, and raised four lone adsorbates' cross-sections by 0 to 23%. A smearing of 0.2 eV can itself change a face's reflections. Quantum wave packets, in tight-binding models fitted to DFT, were run on wide unrelaxed films 4 to 10 nm thick, with a lifetime of 15 fs. Their rise over the bulk's resistivity was the following multiple of this model's for the same finite film: 1.07 to 1.4 for rough Cu(111) and Cu(100), 1.4 to 1.6 for rough Rh(111), 1.6 to 2.4 for rough Mo(100), 0.8 to 0.9 for flat Cu(111), 1.2 to 1.3 for flat Rh(111), and 1.6 to 1.9 for flat Mo(100). On flat Cu(100) they gave a rise of 2 to 4%, where this model gives under 0.5%."], "members": [{"member": "Al3V(001), ending in Al", "note": "Its values are averaged over the thermal window at 300 K, and aren't the Fermi level's alone. With one lifetime in place of one path, its drift_lost in r²SCAN is 0.01.", "r²SCAN": 0.008, "PBEsol": 0.022, "LAK": 0.008}, {"member": "Al3V(112)", "note": "Its values are averaged over the thermal window at 300 K, and aren't the Fermi level's alone. With one lifetime in place of one path, its drift_lost in r²SCAN is 0.55.", "r²SCAN": 0.621, "PBEsol": 0.67, "LAK": 0.585}], "agreement": {"margin": 0.02, "all methods": {"on_each_member's_sign": {"agree": 1, "disagree": 0, "too_close_to_tell": 1}, "on_each_pair's_order": {"agree": 1, "disagree": 0}}, "PBEsol against r²SCAN": {"on_each_member's_sign": {"agree": 1, "disagree": 0, "too_close_to_tell": 1}, "on_each_pair's_order": {"agree": 1, "disagree": 0}, "mean_difference": 0.0315, "mean_absolute_difference_as_percent_of_the_mean_size": 10.0, "mean_absolute_difference_in_changes_between_members_as_percent_of_their_mean_size": 5.7}, "LAK against r²SCAN": {"on_each_member's_sign": {"agree": 1, "disagree": 0, "too_close_to_tell": 1}, "on_each_pair's_order": {"agree": 1, "disagree": 0}, "mean_difference": -0.018, "mean_absolute_difference_as_percent_of_the_mean_size": 5.7, "mean_absolute_difference_in_changes_between_members_as_percent_of_their_mean_size": 5.9}}}, {"quantity": "one face's added resistivity times the film's thickness, in µΩ cm nm", "methods_and_checks": ["Plane-wave PAW DFT in the DFT code gave the probabilities with which the face reflects each Bloch state at the Fermi level of a half-infinite crystal into each other one. Boltzmann's equation then gave what that costs a current along the face, with the crystal's own band velocities and one mean free path for all states. Nothing is fitted. Each face is flat, and was relaxed in r²SCAN in its smallest repeat. All methods share those structures. Faces and their endings were chosen by their geometry, and not by their energies. drift_lost is 0 for a face that keeps every electron's velocity along it, and 1 for a diffuse one, and it passes 1 where electrons are turned back. One minus it is the specularity that gives a thick film the same resistivity under Fuchs' boundary condition on this crystal's own Fermi surface. That isn't the one that the free-electron formula would fit, nor the share that keeps its wavevector. The added resistivity times the thickness is for one such face on a film that is much thicker than the mean free path, and doesn't depend on that path. Both are means over the current's directions in the face, unless one is named. A point defect's cross-section is the rise in drift_lost over the flat bare face's, times the area for each defect. The atoms are frozen. Left out are roughness on scales beyond the cell, any conduction by surface states or by a covering layer itself, collisions while an electron lingers at the face, and a thin film's own quantised bands. This method missed its lab check. The main method differed from 14 measured rises in resistivity of thin single-crystal films, of 6 elemental metals, by a factor of 1.8 on average (all too low), with a guessed roughness or cover and the other face diffuse. In the one magnet it was over fourfold too low. It differed from 12 measured effects of covering or roughening a face by a factor of 2.0 on average, and on differences between one metal's covers did hardly better than predicting none. Nearly all of those measurements are from one laboratory. No compound has a firm check. Earlier calculations of scattering at faces missed too. For adsorbates in eight small cells, a cutoff of 570 eV, a thicker slab and a denser self-consistent mesh each moved drift_lost by at most 1.5%, four times the summed k-points by at most 3% (but one bare face's by 7%), and a deeper and finer relaxation by at most 6%. Cells 1.5 times as wide moved it by at most 3% for four rough faces and by +13% for an oxidised one, and raised four lone adsorbates' cross-sections by 0 to 23%. A smearing of 0.2 eV can itself change a face's reflections. Quantum wave packets, in tight-binding models fitted to DFT, were run on wide unrelaxed films 4 to 10 nm thick, with a lifetime of 15 fs. Their rise over the bulk's resistivity was the following multiple of this model's for the same finite film: 1.07 to 1.4 for rough Cu(111) and Cu(100), 1.4 to 1.6 for rough Rh(111), 1.6 to 2.4 for rough Mo(100), 0.8 to 0.9 for flat Cu(111), 1.2 to 1.3 for flat Rh(111), and 1.6 to 1.9 for flat Mo(100). On flat Cu(100) they gave a rise of 2 to 4%, where this model gives under 0.5%."], "members": [{"member": "Al3V(001), ending in Al", "note": "Its values are averaged over the thermal window at 300 K, and aren't the Fermi level's alone. With one lifetime in place of one path, its drift_lost in r²SCAN is 0.01.", "r²SCAN": 1.75, "PBEsol": 2.98, "LAK": 1.78}, {"member": "Al3V(112)", "note": "Its values are averaged over the thermal window at 300 K, and aren't the Fermi level's alone. With one lifetime in place of one path, its drift_lost in r²SCAN is 0.55.", "r²SCAN": 114.64, "PBEsol": 93.84, "LAK": 112.0}], "agreement": {"margin": 0.3, "all methods": {"on_each_member's_sign": {"agree": 2, "disagree": 0}, "on_each_pair's_order": {"agree": 1, "disagree": 0}}, "PBEsol against r²SCAN": {"on_each_member's_sign": {"agree": 2, "disagree": 0}, "on_each_pair's_order": {"agree": 1, "disagree": 0}, "mean_difference": -9.78, "mean_absolute_difference_as_percent_of_the_mean_size": 18.9, "mean_absolute_difference_in_changes_between_members_as_percent_of_their_mean_size": 19.5}, "LAK against r²SCAN": {"on_each_member's_sign": {"agree": 2, "disagree": 0}, "on_each_pair's_order": {"agree": 1, "disagree": 0}, "mean_difference": -1.31, "mean_absolute_difference_as_percent_of_the_mean_size": 2.3, "mean_absolute_difference_in_changes_between_members_as_percent_of_their_mean_size": 2.4}}}]}